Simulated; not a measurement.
{"formula": "Ni14GaAs", "space_group": "P4/mmm", "property": "magnetic ground state among collinear orders", "method": {"name": "r²SCAN", "program": "dft", "known_error": "On metals of V to Ni other than oxides and halides in our tests, it told rightly whether a magnet has a net moment or is an antiferromagnet in 82 of 96, made strong magnets' net moments 14% too large on average, and gave moments to 13 of 22 that have no magnetic order. Its competing phases and elements may have used any of our builds. Put on one zero, their energies agreed within 0.13 meV per atom in nine of ten, but about one magnetic run in fifty ended in another state."}, "notes": ["The moments are spins alone, and a site's is that within a sphere whose radius is about 0.4 of its atom's shortest bond.", "A label such as Ni1 counts that element's sites, in the structure's order.", "Moments that are too large can reverse the polarisation's sign, as they do in iron.", "In our tests r²SCAN made most magnetic metals' net moments too large, a few by over half. A weak moment can be several times too large, and even a large one may not be real."], "caution": "Some of these results are doubtful; see the notes after them.", "values": {"magnetic_order": "ferromagnetic", "kind_of_order_is_decided_in_this_method": false, "net_moment_μB_per_formula_unit": 8.04, "magnetisation_T": 0.54, "site_moments_μB": {"Ni1": 0.86, "Ni2": 0.91, "Ni3": 0.32, "Ni4": 0.79, "Ni5": 0.6, "Ga": -0.03}, "spin_polarisation_at_fermi_level_percent": -75, "list_of_orders": [{"order": "parallel spins", "energy_meV_per_magnetic_atom": -1.4}, {"order": "spins opposed in none of the Ni2–Ni5 pairs at 2.45 Å, none of the Ni1–Ni4 pairs at 2.49 Å and all of the Ni5–Ni5 pairs at 3.58 Å (0.6 to 0.9 μB on only 6/7 of the Ni)", "energy_meV_per_magnetic_atom": 3.1}, {"order": "spins opposed in half of the Ni2–Ni5 pairs at 2.45 Å, half of the Ni1–Ni4 pairs at 2.49 Å and all of the Ni5–Ni5 pairs at 3.58 Å (0.2 to 0.6 μB on Ni)", "energy_meV_per_magnetic_atom": 50}]}, "structure": {"cell": {"a": 4.978, "c": 7.002}, "sites": [["Ni", "1a", 0, 0, 0], ["Ni", "1c", 0.5, 0.5, 0], ["Ni", "2e", 0, 0.5, 0.5], ["Ni", "2f", 0, 0.5, 0], ["Ni", "8r", 0.2501, 0.2501, 0.2445], ["Ga", "1b", 0, 0, 0.5], ["As", "1d", 0.5, 0.5, 0.5]], "relaxed_in": "r²SCAN", "starting_structure": "a calculated one from the Alexandria database"}, "ground_state": {"method": "r²SCAN", "program": "dft", "energy_above_hull_meV_per_atom": 45}, "notes_on_the_results": {"notes": ["By their coarse meshes of k-points, the list's energies can be several meV off.", "The polarisation is averaged over about 0.1 eV, and is negative since it favours the minority spin.", "The magnetic order is undecided, since the lowest states are too close to rank with confidence. One of them has opposed spins and no net moment, and the values are for another.", "This is the lowest state found from 58 collinear starts. The list's distances and energies, per magnetic atom, are from rougher runs with fewer k-points, on the structure relaxed from parallel spins. With the two compared states relaxed and with the full k-points, the best other state lies 3.2 meV per magnetic atom higher. The list leaves out further states, from +53 up. The atoms that count as magnetic here are 6/7 of the Ni."]}}